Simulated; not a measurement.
{"formula": "Ca2NiNb2O8", "space_group": "C2/c", "property": "electric field gradients and quadrupole couplings", "method": {"name": "r²SCAN+U (U = 2.4 eV on Ni)", "program": "our DFT code", "known_error": "In our tests on 74 crystals, none a known magnet or with a U, 83 quadrupole couplings lay typically 10% from the measured ones, but small ones can be far off, and in four salts with nearly degenerate d orbitals Fe's Mössbauer splittings were mostly 1.6 to 3 times too large."}, "notes": ["The gradients are for atoms at rest. Vzz is the tensor's principal value of largest size. A coupling is the size of eQVzz/h, for the isotope's tabulated quadrupole moment Q (Stone, IAEA, INDC(NDS)-0833, 2021). A site's number counts its element's sites in the structure's order.", "The gradient at Ni is less sure than the known error says. In our repeats of gradients over 0.3 × 10²¹ V/m² that passed our other checks, our DFT code's and VASP's sizes differed by over a quarter at 17 of 48 sites of Ni and 12 of 44 of Ir, against 4% of all others.", "The gradients are those of the magnetic state, whose order, uneven filling of the orbitals or slight distortion can give a site a gradient or an asymmetry that the structure's symmetry forbids. Where it makes a site's atoms differ, the largest is given. An NQR line leaves out the hyperfine field of that order, which would split it.", "The remaining notes are on the crystal's structure and ground state.", "In our tests on oxides of divalent Mn or Ni, the gap in r²SCAN with a U was mostly too narrow, by up to 1.8 eV.", "r²SCAN+U can choose the wrong magnetic order, or give one to a crystal that really has none."], "caution": "Some of these results are doubtful; see the notes after them.", "values": {"sites": {"Ca": {"Vzz_1e21_V_per_m2": 4.33, "asymmetry": 0.72, "isotope": "43Ca", "quadrupole_coupling_size_MHz": 4.27, "highest_NQR_line_MHz": 0.865}, "Ni": {"Vzz_1e21_V_per_m2": -2.16, "asymmetry": 0.06, "isotope": "61Ni", "quadrupole_coupling_size_MHz": 8.46, "highest_NQR_line_MHz": 4.23}, "Nb": {"Vzz_1e21_V_per_m2": 3.74, "asymmetry": 0.69, "Vzz_axis": "at 26° to its shortest bond (to O)", "isotope": "93Nb", "quadrupole_coupling_size_MHz": 28.9, "highest_NQR_line_MHz": 4.63}, "O1": {"Vzz_1e21_V_per_m2": -2.69, "asymmetry": 0.55, "isotope": "17O", "quadrupole_coupling_size_MHz": 1.67, "highest_NQR_line_MHz": 0.474}, "O2": {"Vzz_1e21_V_per_m2": 2.66, "asymmetry": 0.67, "isotope": "17O", "quadrupole_coupling_size_MHz": 1.65, "highest_NQR_line_MHz": 0.46}, "O3": {"Vzz_1e21_V_per_m2": -3.13, "asymmetry": 0.55, "isotope": "17O", "quadrupole_coupling_size_MHz": 1.94, "highest_NQR_line_MHz": 0.553}, "O4": {"Vzz_1e21_V_per_m2": 1.55, "asymmetry": 1.0, "isotope": "17O", "quadrupole_coupling_size_MHz": 0.958, "highest_NQR_line_MHz": 0.254}}}, "structure": {"cell": {"a": 18.664, "b": 6.181, "c": 5.432, "beta": 91.01}, "sites": [["Ca", "8f", 0.2073, 0.193, 0.2443], ["Ni", "4e", 0, 0.1348, 0.25], ["Nb", "8f", 0.1091, 0.3421, 0.7622], ["O", "8f", 0.0556, 0.1409, 0.5847], ["O", "8f", 0.0684, 0.3695, 0.0996], ["O", "8f", 0.1818, 0.4451, 0.5199], ["O", "8f", 0.1826, 0.1439, 0.8466]], "relaxed_in": "r²SCAN+U (U = 2.4 eV on Ni)", "starting_structure": "a calculated one from the Materials Project"}, "ground_state": {"method": "r²SCAN+U", "program": "our DFT code", "energy_above_hull_meV_per_atom": 114, "magnetic_order": "ferromagnetic", "kind_of_order_is_decided_in_this_method": false}, "notes_on_the_results": {"notes": ["By Löwdin's projections, Nb's d orbitals hold 3.05 electrons, and dxy + dx²−y² − (dxz + dyz)/2 − dz² is −0.04, with z along the axis of Vzz. These counts move charge from anions to cations, so they compare only between sites with like neighbours, and to about 0.03 electron. A positive imbalance makes Vzz more positive, but uneven p orbitals, which aren't counted, often outweigh it.", "Where the asymmetry is near 1, Vzz's sign and axis say little.", "The remaining notes are on the crystal's structure and ground state.", "The magnetic order is undecided, since the lowest states are too close to rank with confidence.", "The gap depends on the order: in r²SCAN+U and on the same k-points, another state, with opposed spins and no net moment, has a gap that is 0.10 eV wider."]}, "run_times": {"this_property": ["Our DFT code, r²SCAN+U single point with electric field gradients (26 atoms, 120 k-points, spin-polarised): 46 s on 16 vCPUs (AMD EPYC).", "Our DFT code, r²SCAN+U single point (26 atoms, 120 k-points, spin-polarised): 52 s on 16 vCPUs (AMD EPYC).", "Together these used 26 vCPU-minutes."]}}